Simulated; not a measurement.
{"formula": "ZnGeO3", "space_group": "R-3", "property": "point defect", "of": {"defect": "O vacancy"}, "method": {"name": "HSE06 supercell at one k-point, with the atoms held where r²SCAN left them after a search in PBEsol, and corrected for its size", "program": "VASP 6.6.1, with our DFT code for the band gap and the permittivities, and pydefect 0.10.1 for the correction", "known_error": "Seven anion vacancies' levels were 0.5 eV from measured ones on average."}, "notes": ["Charges from +2 to 0 were calculated, in a supercell of 80 atoms whose images lie 9.9 Å apart. There, at one mean-value k-point, away from Γ, VASP relaxed seven defect structures with PBEsol, and then, with r²SCAN, the best at each charge that the defect held. A relaxation stops, often at its first step in the second functional, once it is predicted to gain under 4 meV more in the first or 8 meV in the second, and that gain is counted. One that runs out of steps may have up to 50 meV left. The size correction (after Kumagai and Oba) uses a static permittivity of 11.9 to 18.6 by axis.", "The remaining notes are on the crystal's structure and ground state.", "The gap in r²SCAN is typically 20 to 30% too narrow, by our tests."], "caution": "Some of these results are doubtful; see the notes after them.", "structure": {"cell": {"a": 4.966, "c": 13.852}, "sites": [["Zn", "6c", 0, 0, 0.1326], ["Ge", "6c", 0, 0, 0.3437], ["O", "18f", 0.015, 0.3765, 0.9237]], "relaxed_in": "r²SCAN", "starting_structure": "a calculated one from the Materials Project"}, "values": {"host_band_gap_eV": 4.42, "stable_charges": [2, 0], "further_charges_may_be_stable": true, "transition_levels": [{"charges": "+2/0", "above_valence_band_eV": 3.15, "below_conduction_band_eV": 1.27}]}, "ground_state": {"method": "r²SCAN", "program": "our DFT code", "energy_above_hull_meV_per_atom": 16, "magnetic_order": "none"}, "notes_on_the_results": {"notes": ["VASP then ran HSE06 on three of the defect's structures and on the perfect cell, with the atoms held. Those are the states that were stable in r²SCAN or might become so, and the hybrid hasn't tested any other charge. The valence-band top is the perfect cell's highest level, moved by r²SCAN's step from its k-point to the true top, and the gap of 4.4 eV is HSE06's by our DFT code.", "As the Fermi level rises through the gap, the defect's charge goes from +2 to 0. (+2/0) lies 3.15 eV above the valence-band top and 1.27 eV below the conduction-band bottom. It takes more than one electron at once (negative U), and there the charge +1 lies 0.21 eV higher. No negative state was found to be stable in the gap.", "Counting from the valence-band top, the study from r²SCAN's energies, in the same gap, has (+2/0) at 3.07 eV.", "At a charge of +2, its 2 nearest Ge (at first 1.87 to 1.93 Å away) move about 0.25 Å outwards, and its nearest Zn (at first 1.99 Å away) moves about 0.3 Å outwards. At a charge of 0, its 2 nearest Ge (at first 1.87 to 1.93 Å away) move by up to 0.1 Å outwards and 0.2 Å inwards, and its nearest Zn (at first 1.99 Å away) moves about 0.35 Å inwards.", "No run was made at a negative charge, since the search stops where PBEsol shows no level of the defect's own for more electrons, so such a state isn't ruled out.", "HSE06 often makes so wide a gap too narrow, by a few tenths of an eV or, in the widest, by over 2 eV, so levels may lie further from one edge or both than is given, and one just inside the true gap may be missed.", "The remaining notes are on the crystal's structure and ground state.", "Learned potentials relaxed some other structures of this formula and put them higher, and DFT didn't calculate them, so one may still be lower."]}, "run_times": {"this_property": ["Our DFT code, r²SCAN single point (10 atoms, 98 k-points): 5 s on 4 vCPUs (Intel Xeon 6975P-C).", "Our DFT code, HSE06 single point with band energies (10 atoms, 4×4×4 k-mesh, bands at 1 k-point): 23 s on 16 vCPUs (AMD EPYC).", "Our DFT code, r²SCAN single point with band energies (10 atoms, 6×6×6 k-mesh, bands at 4 k-points): 7 s on 4 vCPUs (Intel Xeon Platinum 8175M).", "Our DFT code, r²SCAN DFPT Γ-point phonons, permittivity and Born charges with their ground state (10 atoms, 98 k-points, further k-points of its own for the field's response): 24 s on 4 vCPUs (AMD EPYC).", "pydefect, finite-size charge corrections, 8 runs: 2 to 3 s each on 4 vCPUs (AMD EPYC), summing to 20 s.", "Its runs, timed or not, include those on the perfect crystal, and the semilocal search for the defect's structures."]}}